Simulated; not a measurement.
{"formula": "Y13Ru2", "space_group": "P-1", "property": "core-level shift in X-ray photoemission", "of": {"line": "Y 3d", "reference": "yttrium, in space group 194"}, "method": {"name": "r²SCAN without spin–orbit coupling, with a core electron lifted to the Fermi level on one atom in a supercell of 120 atoms, and the valence electrons relaxed (ΔSCF). Our own script subtracts the reference crystal's result", "program": "VASP 6.6.1", "known_error": "Our only tests on magnets were ten lines of Fe, Co, Ni, NiO, Co₃Sn₂S₂, CuBi₂O₄ and VN (to which r²SCAN gives moments), of which divalent Cu's lay 1.5 eV below the measured one, and the others from 0.7 below to 0.4 above, while in ionic oxides without moments most lines were about 1 eV too high."}, "notes": ["The sites of Y are numbered as the structure lists them, and a value without a site is the mean over its atoms.", "A positive shift is a higher binding energy than the reference's. The initial-state part is from the level's depth in the ground state, and the screening part is positive where the hole is screened less well than in the reference. Satellites, vibrations and surfaces are left out.", "The level's depth is from the crystal's own cell, and the screening part from two runs of the supercell with the same settings, with the hole and without. There the hole's atom is a species of its own, and the others may have softer PAW files.", "The reference was calculated at its measured structure.", "The remaining notes are on the crystal's structure and ground state.", "r²SCAN can give a metal moments that are too large, or that the real one lacks, and can choose the wrong order."], "structure": {"cell": {"a": 6.398, "b": 8.284, "c": 9.831, "alpha": 64.92, "beta": 89.17, "gamma": 82.53}, "sites": [["Y", "1a", 0, 0, 0], ["Y", "2i", 0.0643, 0.5238, 0.3132], ["Y", "2i", 0.1678, 0.0679, 0.6095], ["Y", "2i", 0.227, 0.6176, 0.9297], ["Y", "2i", 0.311, 0.1617, 0.2288], ["Y", "2i", 0.4003, 0.6788, 0.5536], ["Y", "2i", 0.4473, 0.2324, 0.8506], ["Ru", "2i", 0.1968, 0.8362, 0.2803]], "relaxed_in": "r²SCAN", "starting_structure": "a calculated one from the Alexandria database"}, "values": {"binding_energy_from_the_fermi_level_eV": 155.99, "binding_energy_shift_eV": 0.19, "initial_state_part_eV": 0.17, "screening_part_eV": 0.03, "binding_energy_from_the_fermi_level_by_site_eV": {"Y1": 155.91, "Y2": 155.95, "Y3": 156.06, "Y4": 156.17, "Y5": 155.87, "Y6": 155.94, "Y7": 156.03}, "binding_energy_shift_by_site_eV": {"Y1": 0.11, "Y2": 0.15, "Y3": 0.26, "Y4": 0.37, "Y5": 0.07, "Y6": 0.14, "Y7": 0.23}, "initial_state_part_by_site_eV": {"Y1": -0.1, "Y2": 0.12, "Y3": 0.24, "Y4": 0.47, "Y5": 0.01, "Y6": 0.1, "Y7": 0.22}, "screening_part_by_site_eV": {"Y1": 0.21, "Y2": 0.03, "Y3": 0.02, "Y4": -0.1, "Y5": 0.06, "Y6": 0.04, "Y7": 0.01}, "counted_from": "the Fermi level", "reference_counted_from": "the Fermi level"}, "ground_state": {"method": "r²SCAN", "program": "our DFT code", "energy_above_hull_meV_per_atom": 52, "magnetic_order": "antiferromagnetic"}, "notes_on_the_results": {"notes": ["The spins were started in the crystal's antiferromagnetic order. The reference, yttrium, is calculated with no moments allowed, so any shift includes what the moments themselves do. The hole changes its atom's valence moment from 0.1 to 0.5 μB at Y2, from 0.1 to 0.5 μB at Y3, from 0.1 to 0.5 μB at Y6 and from 0.1 to 0.6 μB at Y7. A real line then has satellites, and this is the energy of its best screened part."]}, "run_times": {"this_property": ["VASP, r²SCAN ground state with its core levels, 2 runs: 54 s (2 atoms, 3,888 k-points) and 2.1 h (30 atoms, 112 k-points, spin-polarised) on 16 vCPUs (Intel Xeon).", "VASP, r²SCAN ΔSCF core-level binding energy from a ground state and a core-hole run, 8 runs: from 9.4 min (36 atoms, 3×3×3 k-mesh) to 5.5 h (120 atoms, 8 k-points, spin-polarised) on 16 vCPUs, summing to 31 h.", "Together these used 530 vCPU-hours.", "Its runs, timed or not, include those on its reference."]}}